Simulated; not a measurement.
{"material": "amorphous Si₇₈Ca₂₂ oxynitride with 70% N", "family": "silicate glasses and oxynitrides", "design": {"base": "Si", "second": "Ca", "second_percent": 22, "third": null, "third_percent": 0, "fourth": null, "fourth_percent": 0, "nitrogen": 70}, "nominal_atomic_percent": {"Ca": 9.49, "N": 39.81, "O": 17.06, "Si": 33.64}, "method": "One cell of this glass, which learned potentials quenched from the melt and DFT then relaxed. One cell's values scatter about the glass's. Springs kept the hot anions from pairing. So fast a quench leaves more disorder than a real glass has, and the composition may really crystallise or unmix. VASP then calculated the cells in r²SCAN+rVV10 at one k-point, without spin. A cell counts as relaxed if no force is over 0.15 eV/Å. A learned potential proposes how the ions follow a strain or a field, and directions in which it slides are pinned. That can leave one cell's modulus a fifth too high. The moduli are Voigt's averages, an upper bound. Neighbours are counted within 1.32 times the cation's usual distance to its three nearest anions, and their means are over the cations. The mean bond length averages each kind of bond's median. The formation energy is from the elements' crystals and molecules, whose runs had their own cutoff and k-meshes, with no correction. The electrons' responses are plain r²SCAN's. The spectrum is of independent electrons on a finer mesh, with the empty bands raised by HSE06's shift. Tauc's line is fitted where α is 30,000 to 200,000 per cm, and no gap is given where it ends well below the cells' lowest transitions. The index is at 633 nm, from ε∞ in a finite field, with that spectrum's dispersion.", "check_against_measurements": {"summary": "Against measurements on dense films and bulk glasses of oxides and oxynitrides, this method's mean error, and its root-mean-square error in a change, were: density 1% low and 5% (45 cases); Young's modulus 18% low and 21% (29 cases); index 1% high and 3% (34 cases); dielectric constant κ 3% low and 37% (76 cases); Tauc gap 13% low and 23% (31 cases, and 1 with no value). Over amorphous materials of all sorts, they were 1% high and 2% for 50 bond lengths, and 1% high and 13% for 53 coordination numbers. No formation energy or thermal conductivity was compared.", "properties": {"density": {"bar": "met", "least_change_taken_as_resolved": "12%"}, "Young's modulus": {"bar": "missed, with an error in a change of 21% (23% among films), against a bar of 11% and 64% for predicting no change", "least_change_taken_as_resolved": "26%"}, "refractive index": {"bar": "missed, with an error in a change of 4.1% among films, against a bar of 3.5% and 19% for predicting no change", "least_change_taken_as_resolved": "7%"}, "dielectric constant κ": {"bar": "missed, with an error in a change of 37% (45% among films), against a bar of 15% and 90% for predicting no change", "least_change_taken_as_resolved": "45%"}, "Tauc gap": {"bar": "missed, with an error in a change of 23%, against a bar of 9% and 39% for predicting no change", "least_change_taken_as_resolved": "26%"}, "mean bond length": {"bar": "missed, with an error in a change of 2.7% among films, against a bar of 2% and 22% for predicting no change", "least_change_taken_as_resolved": "4%"}, "mean coordination number": {"bar": "missed, with an error in a change of 13% (15% among films), against a bar of 10% and 69% for predicting no change", "least_change_taken_as_resolved": "17%"}}}, "atoms_in_the_cell": {"Ca": 9, "N": 40, "O": 17, "Si": 34}, "density_g_per_cm3": 2.933, "youngs_modulus_gpa": 159.373, "mean_coordination": 4.535, "mean_bond_length_angstrom": 1.967, "formation_energy_ev_per_atom": -1.705, "static_dielectric_constant": 9.508, "refractive_index": 1.916, "tauc_gap_ev": 4.3, "bulk_modulus_gpa": 105.78, "shear_modulus_gpa": 63.806, "electronic_dielectric_constant": 3.568, "hse06_gap_between_levels_at_gamma_ev": 3.873, "failures": [], "structure_from_the_learned_potential": {"cubic_cell_side_angstrom": 10.689, "positions_angstrom": {"Ca": [[8.4, 3.448, 9.647], [0.775, 9.489, 5.899], [4.455, 2.292, 9.609], [3.62, 7.551, 5.676], [6.414, 1.505, 1.784], [0.23, 8.451, 2.752], [3.421, 9.009, 8.792], [3.095, 0.194, 1.232], [1.885, 5.407, 3.54]], "N": [[8.818, 8.564, 1.931], [3.756, 0.75, 7.687], [6.795, 7.787, 0.506], [4.716, 4.228, 3.703], [2.103, 2.952, 9.845], [8.487, 6.109, 5.489], [9.621, 4.613, 3.259], [2.439, 1.005, 5.162], [4.967, 8.812, 7.191], [3.869, 6.761, 3.347], [8.186, 10.14, 10.304], [9.101, 1.485, 7.797], [7.254, 3.107, 3.326], [0.349, 6.324, 1.65], [8.184, 5.175, 1.235], [1.722, 5.34, 8.224], [5.11, 10.688, 5.355], [7.503, 1.074, 5.395], [7.938, 5.287, 8.167], [7.028, 8.638, 5.227], [9.083, 0.824, 1.858], [5.386, 5.563, 1.177], [10.313, 3.79, 0.488], [4.401, 7.482, 10.087], [1.211, 0.746, 2.534], [2.615, 5.583, 0.295], [6.803, 6.14, 3.197], [1.166, 7.657, 9.784], [4.191, 1.202, 3.12], [3.356, 5.141, 5.893], [10.188, 6.901, 7.494], [6.337, 3.845, 5.985], [6.893, 10.356, 3.07], [10.453, 1.351, 10.024], [6.036, 6.361, 5.956], [5.349, 10.178, 10.298], [0.469, 4.82, 5.628], [3.018, 9.303, 3.953], [6.548, 0.286, 7.887], [0.042, 2.219, 4.226]], "O": [[6.79, 1.803, 10.112], [9.016, 7.43, 9.901], [2.41, 3.178, 3.238], [4.591, 8.953, 1.744], [7.554, 7.922, 7.825], [2.095, 10.238, 10.016], [1.016, 0.819, 7.345], [1.949, 7.97, 7.223], [2.22, 8.064, 1.59], [0.231, 7.448, 4.861], [9.725, 10.26, 3.876], [2.219, 3.01, 6.977], [10.588, 9.663, 0.499], [10.542, 9.777, 8.579], [4.203, 4.655, 9.417], [4.412, 2.824, 1.227], [8.772, 3.424, 5.592]], "Si": [[8.668, 6.839, 8.397], [10.314, 0.962, 3.071], [5.031, 10.535, 7.052], [6.92, 6.335, 1.327], [3.74, 0.139, 4.351], [2.5, 4.572, 9.586], [4.289, 5.916, 10.577], [9.543, 0.265, 0.329], [3.485, 8.263, 2.712], [7.802, 0.954, 7.032], [1.551, 6.856, 0.608], [7.357, 5.194, 6.585], [8.447, 9.997, 2.69], [7.227, 6.994, 4.693], [0.797, 9.332, 9.877], [7.363, 2.771, 4.964], [6.343, 8.025, 6.759], [6.623, 10.315, 4.679], [10.179, 6.366, 5.827], [1.961, 4.569, 6.661], [4.891, 4.689, 5.408], [2.472, 1.417, 6.838], [5.024, 5.663, 2.845], [8.326, 8.5, 0.304], [6.736, 0.201, 9.668], [7.941, 4.551, 2.882], [4.029, 2.843, 2.795], [1.684, 1.795, 3.804], [10.107, 3.728, 4.689], [9.971, 5.047, 1.549], [0.644, 2.708, 10.538], [10.45, 0.748, 8.383], [1.083, 6.959, 8.2], [5.3, 8.604, 0.262]]}}, "structure_relaxed_by_dft": {"cubic_cell_side_angstrom": 10.673, "positions_angstrom": {"Ca": [[8.376, 3.487, 9.71], [0.391, 9.307, 6.187], [4.455, 2.285, 9.603], [3.552, 7.587, 5.649], [6.395, 1.486, 1.772], [0.288, 8.481, 2.79], [3.418, 9.017, 8.768], [3.087, 0.145, 1.245], [1.905, 5.38, 3.563]], "N": [[8.838, 8.536, 1.931], [3.761, 0.764, 7.673], [6.807, 7.779, 0.485], [4.69, 4.233, 3.698], [2.122, 2.926, 9.863], [8.463, 6.087, 5.48], [9.598, 4.605, 3.264], [2.495, 1.067, 5.125], [4.947, 8.816, 7.155], [3.866, 6.754, 3.334], [8.183, 10.12, 10.284], [9.12, 1.478, 7.759], [7.225, 3.105, 3.31], [0.365, 6.335, 1.686], [8.184, 5.173, 1.224], [1.685, 5.307, 8.234], [5.127, 0.043, 5.339], [7.516, 1.07, 5.367], [7.928, 5.27, 8.153], [7.032, 8.625, 5.22], [9.064, 0.816, 1.868], [5.381, 5.572, 1.162], [10.322, 3.798, 0.518], [4.412, 7.47, 10.027], [1.201, 0.741, 2.522], [2.624, 5.578, 0.296], [6.795, 6.137, 3.181], [1.158, 7.643, 9.787], [4.224, 1.208, 3.066], [3.313, 5.146, 5.884], [10.164, 6.924, 7.469], [6.306, 3.83, 5.968], [6.873, 10.318, 3.053], [10.433, 1.365, 10.017], [6.006, 6.346, 5.937], [5.338, 10.171, 10.254], [0.45, 4.795, 5.642], [3.074, 9.319, 3.9], [6.558, 0.29, 7.86], [0.045, 2.217, 4.217]], "O": [[6.803, 1.8, 10.091], [9.021, 7.406, 9.881], [2.403, 3.173, 3.176], [4.62, 8.922, 1.704], [7.53, 7.911, 7.814], [2.087, 10.231, 9.994], [1.031, 0.779, 7.324], [1.932, 7.944, 7.239], [2.238, 8.075, 1.577], [0.224, 7.415, 4.863], [9.696, 10.232, 3.891], [2.195, 2.996, 6.997], [10.573, 9.659, 0.503], [10.521, 9.762, 8.564], [4.198, 4.647, 9.38], [4.446, 2.867, 1.199], [8.737, 3.423, 5.58]], "Si": [[8.641, 6.825, 8.383], [10.291, 0.952, 3.08], [5.034, 10.541, 7.031], [6.919, 6.335, 1.314], [3.766, 0.166, 4.32], [2.495, 4.548, 9.588], [4.288, 5.913, 10.538], [9.519, 0.275, 0.333], [3.518, 8.258, 2.687], [7.811, 0.96, 7.005], [1.558, 6.849, 0.628], [7.346, 5.161, 6.569], [8.433, 9.961, 2.688], [7.21, 6.977, 4.684], [0.795, 9.314, 9.874], [7.335, 2.761, 4.943], [6.317, 8.015, 6.741], [6.626, 10.299, 4.663], [10.152, 6.319, 5.814], [1.939, 4.548, 6.669], [4.862, 4.698, 5.409], [2.476, 1.407, 6.804], [5.014, 5.655, 2.827], [8.338, 8.482, 0.301], [6.739, 0.199, 9.636], [7.92, 4.546, 2.873], [4.035, 2.851, 2.765], [1.684, 1.796, 3.784], [10.083, 3.712, 4.685], [9.969, 5.058, 1.574], [0.659, 2.706, 10.554], [10.461, 0.771, 8.378], [1.072, 6.927, 8.217], [5.313, 8.59, 0.222]]}}, "run_times": ["melt and quench on the learned potential PET-MAD-S 1.6 (with VASP's single points, to correct its pressure), 6 runs (99 to 102 atoms): 6,704 to 11,057 s each on 4 vCPUs (AMD EPYC).", "r²SCAN+rVV10 relaxation in VASP, 6 runs (99 to 102 atoms): 343 to 1,139 s each on 16 vCPUs (AMD EPYC).", "r²SCAN response to a field in VASP, 4 runs (99 to 102 atoms): 960 to 1,255 s each on 16 vCPUs (AMD EPYC).", "r²SCAN+rVV10 force constants in VASP, 4 runs (99 to 102 atoms): 351 to 781 s each on 16 vCPUs (AMD EPYC).", "r²SCAN+rVV10 elastic constants in VASP, 6 runs (99 to 102 atoms): 613 to 1,090 s each on 16 vCPUs (AMD EPYC, Intel Xeon).", "HSE06 levels in VASP, 4 runs (99 to 102 atoms): 109 to 217 s each on 16 vCPUs (AMD EPYC, Intel Xeon).", "r²SCAN optical spectrum in VASP, 4 runs (99 to 102 atoms): 478 to 646 s each on 16 vCPUs (AMD EPYC, Intel Xeon)."]}